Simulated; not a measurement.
{"formula": "KPb2Cl5", "space_group": "P2_1/c", "property": "a calculation that gave no result", "of": "the optical frequencies, with the atoms that move in each", "method": {"name": "lattice dynamics at Γ, starting from the crystal as relaxed in r²SCANh", "program": "our DFT code", "in_general": "The harmonic frequencies at the zone centre of the primitive cell are calculated in the ground state's own method and magnetic order, for a metal or an insulator. They leave out the longitudinal shift, anharmonicity and the rest of the zone, so they can't show that a crystal is stable. Against 15 or more crystals' measurements, r²SCAN's and HSE06's highest frequency was typically 2 or 3% off, more if soft. Our DFT code gives the force constants, or VASP the forces on displaced atoms, from which our own scripts take them. The scripts impose the crystal's symmetry and the acoustic sum rule, and find the modes."}, "notes": ["Its times may leave out other runs that it had begun."], "structure": {"cell": {"a": 8.856, "b": 7.984, "c": 12.557, "beta": 90.04}, "sites": [["K", "4e", 0.0098, 0.0476, 0.3291], ["Pb", "4e", 0.2446, 0.5667, 0.4943], ["Pb", "4e", 0.5104, 0.0014, 0.325], ["Cl", "4e", 0.0407, 0.1761, 0.0833], ["Cl", "4e", 0.2651, 0.6895, 0.72], ["Cl", "4e", 0.2677, 0.1527, 0.8118], ["Cl", "4e", 0.2775, 0.5409, 0.9983], ["Cl", "4e", 0.4578, 0.1645, 0.0999]], "relaxed_in": "r²SCANh", "starting_structure": "a measured one from the Crystallography Open Database"}, "notes_on_the_results": {"notes": ["It was stopped before it finished."]}, "run_times": {"this_calculation": ["Our DFT code, r²SCANh DFPT Γ-point phonons with their ground state, unfinished (32 atoms, 8 k-points): 7.1 h on 16 vCPUs (AMD EPYC)."]}}